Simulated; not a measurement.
{"formula": "KLi2TlF6", "space_group": "R3", "property": "orbital make-up of the electronic states", "method": {"name": "r²SCAN, with Löwdin's projections of the states", "program": "our DFT code", "known_error": "In our tests on 61 crystals, our DFT code and VASP agreed within 0.05 eV on a centre and 1 point on a share nine times in ten, but another choice of orbitals often changes a share by 10 to 60% of itself, and typically moves a centre by 0.1 eV, or by 0.3 for an early metal's d and 0.7 for a metal's p."}, "notes": ["Our DFT code projects the states on free atoms' orbitals, made orthogonal by Löwdin's method, and our own script averages over energy, so counts and shares are approximate.", "A shell's centre is the mean energy of the middle 80% of its filled states, over all its element's atoms, and its marks are the means around their 10% and 90% points. Its count includes its share of the bonds, so a formally empty shell has one too.", "What a shell has below the lowest energy that is counted, as in the 2s bands of N, O and F, is left out, so its count can be short.", "Energies are from the valence-band top, and states are counted down to −12 eV, or −17 for K 3p and Tl 6s. A shell may have gaps between its marks, so its centre is a mean and needn't be a level. Weight in a distant band can pull a mark far out, and the centre too.", "The shares of the highest filled and the lowest empty state are means over any states that are degenerate with them. Those within 0.3 eV can differ, since a flatter band nearby can outweigh that state.", "The rest of the states lies in shells that aren't named, such as most elements' outer s, or in no orbital, as between the atoms. Most metals' empty p shells aren't projected on, so their neighbours' counts and shares take in part of that weight.", "These states are calculated without spin–orbit coupling, which would split Tl 6p.", "The remaining notes are on the crystal's structure and ground state.", "The gap of a halide in r²SCAN is typically 25 to 35% too narrow, by our tests."], "values": {"filled_shells": {"K 3p": {"electrons_per_atom": 6.0, "centre_eV": -8.97, "lower_mark_eV": -9.0, "upper_mark_eV": -8.8}, "Tl 6s": {"electrons_per_atom": 0.7, "centre_eV": -4.3, "lower_mark_eV": -4.4, "upper_mark_eV": -4.2}, "Tl 6p": {"electrons_per_atom": 0.5, "centre_eV": -2.17, "lower_mark_eV": -2.8, "upper_mark_eV": -1.4}, "F 2p": {"electrons_per_atom": 5.7, "centre_eV": -1.14, "lower_mark_eV": -2.7, "upper_mark_eV": -0.2}}, "shares_within_0.3_eV_of_the_valence_band_top_percent": {"F 2p": 96, "the rest": 4}, "shares_within_0.3_eV_of_the_conduction_band_bottom_percent": {"Tl 6s": 40, "F 2p": 28, "Tl 6p": 4, "the rest": 28}, "shares_of_the_highest_filled_state_percent": {"F 2p": 95, "the rest": 5}, "shares_of_the_lowest_empty_state_percent": {"Tl 6s": 38, "F 2p": 26, "Tl 6p": 4, "the rest": 32}}, "structure": {"cell": {"a": 5.519, "c": 14.406}, "sites": [["K", "3a", 0, 0, 0], ["Li", "3a", 0, 0, 0.2409], ["Li", "3a", 0, 0, 0.7369], ["Tl", "3a", 0, 0, 0.5269], ["F", "9b", 0.0106, 0.3735, 0.4759], ["F", "9b", 0.1253, 0.7803, 0.3029]], "relaxed_in": "r²SCAN", "starting_structure": "a calculated one from the Alexandria database"}, "ground_state": {"method": "r²SCAN", "program": "our DFT code", "energy_above_hull_meV_per_atom": 54, "magnetic_order": "none"}, "notes_on_the_results": {"notes": ["The highest energy at which K 3p holds most of the states is −8.88 eV, and the next band begins 0.40 eV above that."]}, "run_times": {"this_property": ["Our DFT code, r²SCAN single point with density of states (10 atoms, 6×6×6 k-mesh, 12×12×12 k-mesh for the density of states): 20 s on 16 vCPUs (Intel Xeon)."]}}